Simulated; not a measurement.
{"material": "amorphous As₄₅Se₃₅S₂₀", "nominal_atomic_percent": {"As": 45.0, "S": 20.0, "Se": 35.0}, "how_its_cells_were_made": "A learned potential (a NEP) cooled 6 melts of about 100 atoms (starting temperature 1200 K) at 0.7 K/ps, under 0.3 GPa, and another, PET-MAD, annealed them. VASP, in r²SCAN+rVV10 without spin, then relaxed each glass's atoms and volume at 0 K. The melts were cooled under a load, which was chosen to bring six trial glasses near their measured densities. So fast a quench leaves more disorder than a real glass has, and the composition may really crystallise or unmix.", "cell": "Number 1 of 6. One cell's values scatter about the glass's.", "atoms_in_the_cell": {"As": 44, "S": 20, "Se": 34}, "structure": {"method": "A learned potential's quench, last relaxed in r²SCAN+rVV10 by our DFT code.", "cubic_cell_side_angstrom": 13.998, "positions_angstrom": {"As": [[10.92, 13.77, 12.82], [2.37, 8.24, 3.94], [3.72, 13.92, 4.29], [8.56, 4.39, 4.05], [7.79, 13.32, 4.93], [2.26, 9.9, 13.31], [12.08, 6.23, 12.54], [4.99, 4.96, 9.61], [9.55, 5.69, 0.73], [13.92, 3.76, 2.99], [10.31, 7.82, 7.48], [13.33, 10.84, 11.74], [12.22, 0.83, 6.84], [5.63, 8.17, 3.88], [4.99, 2.06, 7.18], [9.75, 3.3, 12.27], [2.75, 3.17, 0.38], [8.39, 10.15, 4.24], [3.17, 1.62, 9.86], [12.05, 4.75, 6.87], [2.61, 9.31, 6.24], [6.08, 3.64, 13.63], [6.2, 1.1, 1.78], [0.36, 8.4, 0.11], [0.94, 2.29, 4.78], [1.57, 4.36, 6.01], [8.86, 6.16, 10.49], [10.53, 11.4, 3.73], [5.32, 7.46, 9.37], [5.07, 10.82, 10.5], [1.82, 7.14, 9.63], [8.63, 6.05, 7.98], [9.12, 7.46, 2.45], [6.75, 13.84, 11.95], [3.99, 9.71, 2.7], [13.86, 10.28, 4.05], [13.51, 1.96, 13.9], [11.64, 10.46, 8.99], [9.07, 13.47, 1.52], [9.16, 2.42, 6.9], [2.22, 13.58, 0.3], [6.55, 11.08, 7.32], [13.64, 12.83, 4.28], [2.38, 13.23, 10.46]], "S": [[12.51, 9.49, 13.41], [12.7, 12.67, 6.3], [5.48, 3.2, 1.82], [9.83, 6.27, 4.22], [9.99, 8.99, 9.39], [9.04, 3.84, 1.88], [6.88, 11.7, 3.56], [3.08, 2.07, 4.1], [6.34, 13.26, 6.67], [5.36, 1.33, 9.31], [11.27, 11.49, 10.99], [13.11, 0.28, 12.46], [5.0, 12.36, 12.18], [10.1, 2.93, 4.88], [10.53, 1.0, 0.68], [3.23, 7.97, 11.11], [0.78, 0.81, 1.51], [11.7, 9.52, 4.04], [9.98, 0.33, 7.09], [8.19, 3.98, 10.75]], "Se": [[0.07, 3.92, 7.84], [2.59, 4.83, 9.7], [3.98, 6.44, 4.07], [1.78, 4.79, 1.86], [0.01, 5.61, 4.56], [2.85, 7.18, 7.33], [12.92, 0.66, 9.18], [8.82, 10.82, 6.52], [9.78, 1.16, 11.18], [0.19, 9.57, 6.31], [12.28, 6.67, 8.29], [12.0, 3.98, 11.56], [10.31, 11.41, 1.34], [5.34, 4.43, 7.28], [10.81, 3.33, 8.42], [2.63, 1.56, 7.5], [6.79, 6.93, 2.18], [7.68, 12.52, 13.77], [0.45, 12.84, 9.03], [11.93, 5.77, 0.93], [1.36, 11.49, 1.03], [7.24, 11.42, 9.6], [6.68, 1.38, 4.11], [1.96, 12.52, 5.02], [6.98, 7.41, 11.2], [0.49, 6.54, 12.5], [13.57, 9.31, 9.89], [3.56, 11.88, 8.87], [4.08, 4.85, 13.19], [5.15, 1.49, 12.86], [3.86, 8.57, 0.59], [4.21, 13.42, 1.87], [1.22, 2.88, 12.5], [6.91, 7.6, 7.49]]}}, "density": {"method": "The volume that VASP's r²SCAN+rVV10 gave after the learned potential's quench.", "known_error": "It was about 4% under the measured density in 32 chalcogenide glasses and films.", "g_per_cm3": 4.01}, "thermal_conductivity": {"method": "Calculated by the harmonic theory of Allen and Feldman, in r²SCAN+rVV10 without spin, by our plane-wave PAW DFT code. That relaxed the cell's atoms again at its volume, to 0.003 eV/Å, and found its force constants by perturbation theory, at 300 eV and Γ. They were interpolated to 4×4×4 wavevectors, with the long-ranged forces of the Born charges. A mode's diffusivity sums its couplings to the others by the heat flux, and we gave that sum's delta function a Gaussian's standard deviation of 0.47 meV, which is four spacings of the lower half of the modes. The modes have Bose–Einstein statistics, and the structure is frozen at every temperature. Anharmonicity, the long free paths of sound waves, any electrons' heat and a film's interfaces are left out.", "known_error": "It usually reads low, and it failed its check on changes. For about 35 chalcogenide glasses and films at room temperature, it gave a median of about 0.75 of the measured value, and 0.6 to 1.15 for eight in ten. Most bulk selenides read about 0.7, as did Ge₂Sb₂Te₅, the best-measured film, while one laboratory's films and two Te-rich glasses mostly read high. It followed the changes among bulk Ge–Ga–Se glasses, but among like tellurides it did worse than assuming none. Other temperatures are unchecked, and many such glasses soften or crystallise below 600 K.", "at_300_k_w_per_m_k": 0.159, "along_x_y_and_z_at_300_k_w_per_m_k": [0.187, 0.144, 0.144], "by_temperature_w_per_m_k": {"100 K": 0.142, "150 K": 0.151, "200 K": 0.155, "250 K": 0.157, "300 K": 0.159, "400 K": 0.16, "500 K": 0.161, "600 K": 0.161}}, "dielectric_response": {"method": "Perturbation theory in r²SCAN+rVV10 by our DFT code, on one shifted k-point, with the ions' part from the harmonic modes at Γ. One soft mode can dominate that part in a cell.", "known_error": "These weren't checked against measurements, and defect levels in a quenched cell's gap can inflate them. In 99 chalcogenide cells the electronic constant was a median 6% above that of a method in VASP, and the static one 9%.", "electronic_dielectric_constant": 8.08, "static_dielectric_constant": 13.0, "mean_born_charges_e": {"As": 1.56, "S": -1.53, "Se": -1.12}}, "run_times": ["r²SCAN+rVV10 relaxation, perturbation theory with a field and Allen–Feldman sums in our DFT code (98 atoms): 897 s on 16 vCPUs (AMD EPYC)."]}